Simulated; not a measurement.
{"formula": "Cu5GaAl2", "space_group": "I4/mmm", "property": "Bader charges", "method": {"name": "r²SCAN, with Bader's analysis of the density", "program": "our DFT code", "known_error": "In our tests on over 100 crystals, our DFT code's and VASP's mean charges of an element differed by 0.01 e in the median, and by about 0.3 e at most, in perchlorates, where our DFT code's match a calculation with all the electrons."}, "notes": ["Sites are numbered by element in the order of the structure's list, and are given only where an element's atoms differ by 0.05 e or more.", "A Bader charge is not an oxidation state: in a salt it's usually smaller, and in an alloy it also counts how the atoms share the space.", "Our own script averages the atoms' charges, and gives any maximum of the density on a bond between two like atoms of a non-metal or metalloid to those atoms.", "Electrons between the atoms, as in an electride, count as an atom's unless the density has a maximum there."], "structure": {"cell": {"a": 4.213, "c": 11.266}, "sites": [["Cu", "2a", 0, 0, 0], ["Cu", "8g", 0, 0.5, 0.1244], ["Ga", "2b", 0, 0, 0.5], ["Al", "4e", 0, 0, 0.2454]], "relaxed_in": "r²SCAN", "starting_structure": "a calculated one from the Alexandria database"}, "values": {"mean_charges_e": {"Cu": -0.66, "Ga": 0.1, "Al": 1.59}, "charges_of_unlike_sites_e": {"Cu1": -0.1, "Cu2": -0.8}, "mean_basin_volumes_Å3": {"Cu": 14.3, "Ga": 13.5, "Al": 7.4}}, "ground_state": {"method": "r²SCAN", "program": "our DFT code", "energy_above_hull_meV_per_atom": 41, "magnetic_order": "none"}, "run_times": {"this_property": ["Our DFT code, r²SCAN single point with Bader charges (8 atoms, 864 k-points): 30 s on 4 vCPUs (AMD EPYC)."]}}